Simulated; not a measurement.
{"formula": "C4H10Cl2N2NiO2", "space_group": "P2_1/c", "property": "electric field gradients and quadrupole couplings", "method": {"name": "r²SCAN+rVV10", "program": "our DFT code", "known_error": "In our tests on 74 crystals, none a known magnet or with a U, 83 quadrupole couplings lay typically 10% from the measured ones, but small ones can be far off, and in four salts with nearly degenerate d orbitals Fe's Mössbauer splittings were mostly 1.6 to 3 times too large."}, "notes": ["The gradients are for atoms at rest. Vzz is the tensor's principal value of largest size. A coupling is the size of eQVzz/h, for the isotope's tabulated quadrupole moment Q (Stone, IAEA, INDC(NDS)-0833, 2021). A site's number counts its element's sites in the structure's order.", "The gradient at Ni is less sure than the known error says. In our repeats of gradients over 0.3 × 10²¹ V/m² that passed our other checks, our DFT code's and VASP's sizes differed by over a quarter at 17 of 48 sites of Ni and 12 of 44 of Ir, against 4% of all others.", "The gradients are those of the magnetic state, whose order, uneven filling of the orbitals or slight distortion can give a site a gradient or an asymmetry that the structure's symmetry forbids. Where it makes a site's atoms differ, the largest is given. An NQR line leaves out the hyperfine field of that order, which would split it.", "Our tests had no ²H, and no ¹⁴N in a molecule. Where water or a CH₃, NH₃ or NH₄ group turns, a measured coupling is an average, and can be far smaller.", "The remaining notes are on the crystal's structure and ground state.", "Without a U, the gap in r²SCAN+rVV10 of a compound with moments on an open d shell can be several times too narrow.", "r²SCAN+rVV10 can choose the wrong magnetic order, or give one to a crystal that really has none."], "caution": "The crystal's structure or ground state is in some doubt; see the notes after the results.", "structure": {"cell": {"a": 7.498, "b": 7.75, "c": 8.033, "beta": 97.12}, "sites": [["N", "4e", 0.2172, 0.1506, 0.0754], ["H", "4e", 0.0401, 0.5953, 0.8214], ["H", "4e", 0.0755, 0.574, 0.194], ["H", "4e", 0.4089, -0.0058, 0.6354], ["H", "4e", 0.4224, 0.6548, 0.8055], ["H", "4e", 0.4209, 0.0947, 0.8344], ["Ni", "2a", 0, 0, 0], ["C", "4e", 0.316, 0.2455, 0.6328], ["C", "4e", 0.4394, 0.115, 0.7033], ["O", "4e", 0.045, 0.0285, 0.7557], ["Cl", "4e", 0.1863, 0.7465, 0.0158]], "relaxed_in": "r²SCAN+rVV10", "starting_structure": "a measured one from the Crystallography Open Database"}, "values": {"sites": {"N": {"Vzz_1e21_V_per_m2": -5.5, "asymmetry": 0.1, "isotope": "14N", "quadrupole_coupling_size_MHz": 2.72, "highest_NQR_line_MHz": 2.11}, "H1": {"Vzz_1e21_V_per_m2": 3.51, "asymmetry": 0.13, "isotope": "2H", "quadrupole_coupling_size_MHz": 0.243, "highest_NQR_line_MHz": 0.19}, "H2": {"Vzz_1e21_V_per_m2": 3.62, "asymmetry": 0.12, "isotope": "2H", "quadrupole_coupling_size_MHz": 0.25, "highest_NQR_line_MHz": 0.195}, "H3": {"Vzz_1e21_V_per_m2": 2.67, "asymmetry": 0.05, "isotope": "2H", "quadrupole_coupling_size_MHz": 0.185, "highest_NQR_line_MHz": 0.141}, "H4": {"Vzz_1e21_V_per_m2": 2.66, "asymmetry": 0.05, "isotope": "2H", "quadrupole_coupling_size_MHz": 0.184, "highest_NQR_line_MHz": 0.141}, "H5": {"Vzz_1e21_V_per_m2": 2.76, "asymmetry": 0.05, "isotope": "2H", "quadrupole_coupling_size_MHz": 0.191, "highest_NQR_line_MHz": 0.145}, "Ni": {"Vzz_1e21_V_per_m2": 3.0, "asymmetry": 0.38, "isotope": "61Ni", "quadrupole_coupling_size_MHz": 11.8, "highest_NQR_line_MHz": 6.02}, "C1": {"Vzz_1e21_V_per_m2": -4.07, "asymmetry": 0.03}, "C2": {"Vzz_1e21_V_per_m2": 2.35, "asymmetry": 0.14}, "O": {"Vzz_1e21_V_per_m2": -14.5, "asymmetry": 0.62, "isotope": "17O", "quadrupole_coupling_size_MHz": 8.98, "highest_NQR_line_MHz": 2.53}, "Cl": {"Vzz_1e21_V_per_m2": 6.7, "asymmetry": 0.19, "Vzz_axis": "at 76° to the line to its nearest atom, an H", "isotope": "35Cl", "quadrupole_coupling_size_MHz": 13.2, "highest_NQR_line_MHz": 6.66}}}, "ground_state": {"method": "r²SCAN+rVV10", "program": "our DFT code", "energy_above_hull_meV_per_atom": 186, "magnetic_order": "ferromagnetic", "kind_of_order_is_decided_in_this_method": false}, "notes_on_the_results": {"notes": ["By Löwdin's projections, Cl's p orbital along the axis of Vzz holds 1.82 electrons, and the two across it 1.91 each on average. These counts move charge from anions to cations, so they compare only between sites with like neighbours, and to about 0.03 electron. In our tests an imbalance of under 0.2 electron followed the gradient poorly.", "The remaining notes are on the crystal's structure and ground state.", "The magnetic order is undecided, since the lowest states are too close to rank with confidence.", "The gap depends on the order: in r²SCAN+rVV10 and on the same k-points, another state, with opposed spins and no net moment, has a gap that is 0.05 eV wider."]}, "run_times": {"this_property": ["Our DFT code, r²SCAN+rVV10 single point with electric field gradients (42 atoms, 90 k-points, spin-polarised): 73 s on 16 vCPUs (Intel Xeon).", "Our DFT code, r²SCAN+rVV10 single point (42 atoms, 90 k-points, spin-polarised): 88 s on 16 vCPUs (Intel Xeon).", "Together these used 43 vCPU-minutes."]}}